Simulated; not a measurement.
{"formula": "CaAl2Si2O7(OH)2·H2O", "space_group": "Pnma", "property": "a calculation that gave no result", "of": {"calculation": "Bader's analysis"}, "method": {"name": "Bader's analysis, for the crystal as relaxed in r²SCAN", "program": "dft"}, "notes": ["The remaining notes are on the crystal's structure and ground state.", "The gap in r²SCAN is typically 20 to 30% too narrow, by our tests."], "structure": {"cell": {"a": 13.09, "b": 5.86, "c": 8.774}, "sites": [["Ca", "4c", 0.2486, 0.25, 0.0805], ["Al", "4a", 0, 0, 0], ["Al", "4b", 0, 0, 0.5], ["H", "4c", 0.1006, 0.25, 0.3198], ["H", "4c", 0.2167, 0.25, 0.4508], ["H", "4c", 0.3284, 0.25, 0.3801], ["H", "4c", 0.4716, 0.25, 0.2815], ["Si", "4c", 0.1345, 0.25, 0.7278], ["Si", "4c", 0.3685, 0.25, 0.73], ["O", "4c", 0.0395, 0.25, 0.3804], ["O", "4c", 0.0657, 0.25, 0.8847], ["O", "4c", 0.2537, 0.25, 0.3558], ["O", "4c", 0.2513, 0.25, 0.7994], ["O", "4c", 0.4374, 0.25, 0.8868], ["O", "4c", 0.4493, 0.25, 0.3887], ["O", "8d", 0.1157, 0.5219, 0.1288], ["O", "8d", 0.1208, 0.0266, 0.6211]], "relaxed_in": "r²SCAN", "starting_structure": "a measured one from the Crystallography Open Database"}, "ground_state": {"method": "r²SCAN", "program": "dft", "energy_above_hull_meV_per_atom": 0, "magnetic_order": "none"}, "notes_on_the_results": {"notes": ["The DFT code has no result, since this run didn't finish."]}, "run_times": {"this_calculation": ["r²SCAN single point with Bader charges, stopped by an error, 3 runs (76 atoms, 60 k-points): 13 to 26 min each on 16 vCPUs, summing to 61 min."]}}